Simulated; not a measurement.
{"formula": "YAg2", "space_group": "I4/mmm", "property": "relaxed structure and ground state", "method": {"name": "r²SCAN+rVV10", "program": "dft", "in_general": "The crystal is relaxed with density functional theory in a plane-wave PAW code, using r²SCAN+rVV10, with spin. That is r²SCAN, a meta-GGA functional, with the nonlocal rVV10 term for dispersion forces. DFT starts from a learned potential's guess (PET-MAD or PET-OMat) where that lies near the starting structure, and from the starting structure too where the guess goes far. A few collinear magnetic orders are tried wherever a moment survives, and the relaxation keeps the starting symmetry unless such an order lowers it. All this is at 0 K, for perfectly ordered crystals, without zero-point energy, spin–orbit coupling or a Hubbard U."}, "structure": {"cell": {"a": 3.691, "c": 9.193}, "sites": [["Y", "2a", 0, 0, 0], ["Ag", "4e", 0, 0, 0.3286]], "relaxed_in": "r²SCAN+rVV10", "starting_structure": "a calculated one from the Materials Project", "before_relaxation": {"space_group": "I4/mmm", "cell": {"a": 3.72, "c": 9.217}, "sites": [["Y", "2a", 0, 0, 0], ["Ag", "4e", 0, 0, 0.3293]]}}, "values": {"volume_Å3_per_atom": 20.87, "density_g_per_cm3": 8.08, "formation_energy_eV_per_atom": -0.311, "cohesive_energy_eV_per_atom": 3.87, "band_gap_eV": 0.0, "magnetic_order": "none"}, "notes_on_the_results": {"notes": ["Relaxed YAg₂: space group I4/mmm, 3 atoms in the primitive cell, 20.87 Å³ per atom, 8.08 g/cm³", "Neighbours: Y has 10 Ag (2 at 3.02 and 8 at 3.05 Å) and 4 Y at 3.69 Å. Ag has 5 Ag (4 at 2.98 and 1 at 3.15 Å) and 5 Y (1 at 3.02 and 4 at 3.05 Å).", "Formation energy: −0.311 eV per atom, from hcp Y (space group P6_3/mmc, ferromagnetic in r²SCAN+rVV10, unlike the real metal; the moments lower it by about 40 meV per atom) and fcc Ag (space group Fm-3m).", "Magnetism: no moments. No lower state came from starting with parallel spins.", "Band gap (r²SCAN+rVV10): none, so it is a metal. The density of states at the Fermi level, averaged over about 0.1 eV, is 0.38 per eV per atom."]}, "run_times": {"this_calculation": ["r²SCAN+rVV10 single point, 4 runs (3 atoms): from 3 s (512 k-points, spin-polarised, light settings) to 8 s (147 k-points, spin-polarised) on 4 vCPUs, summing to 20 s.", "r²SCAN+rVV10 relaxation, 2 runs (3 atoms): 19 s (576 k-points, 6 steps) and 19 s (3,888 k-points, 5 steps) on 4 vCPUs.", "r²SCAN+rVV10 single point with band energies (3 atoms, 864 k-points, bands at 336 k-points): 9 s on 4 vCPUs (Intel Xeon 6975P-C).", "Together these used 4.5 vCPU-minutes."]}}